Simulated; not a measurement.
{"formula": "Sr12Ag5In", "space_group": "Immm", "property": "orbital make-up of the electronic states", "method": {"name": "r²SCAN, with Löwdin's projections of the states", "program": "our DFT code", "known_error": "In our tests on 61 crystals, our DFT code and VASP agreed within 0.05 eV on a centre and 1 point on a share nine times in ten, but another choice of orbitals often changes a share by 10 to 60% of itself, and typically moves a centre by 0.1 eV, or by 0.3 for an early metal's d and 0.7 for a metal's p."}, "notes": ["Our DFT code projects the states on free atoms' orbitals, made orthogonal by Löwdin's method, and our own script averages over energy, so counts and shares are approximate.", "A shell's centre is the mean energy of the middle 80% of its filled states, over all its element's atoms, and its marks are the means around their 10% and 90% points. Its count includes its share of the bonds, so a formally empty shell has one too.", "Energies are from the Fermi level, and states are counted down to −12 eV, or −17 for In 5s and In 5p. A shell may have gaps between its marks, so its centre is a mean and needn't be a level. Weight in a distant band can pull a mark far out, and the centre too.", "Densities of states are of both spins, and are converged to about 5%, except beside narrow peaks and in dips. Those at the Fermi level are averaged over about 0.1 eV, so beside a steep edge they take in its tail.", "The rest of the states lies in shells that aren't named, such as most elements' outer s, or in no orbital, as between the atoms. Most metals' empty p shells aren't projected on, so their neighbours' counts and shares take in part of that weight.", "The empty d shell of Sr is projected on for the shares, and not for the counts.", "The d shell of Sr is wide enough to take in part of the neighbours' states, so its weight at the Fermi level can be too high.", "These states are calculated without spin–orbit coupling, which would split In 5p."], "values": {"filled_shells": {"Ag 4d": {"electrons_per_atom": 9.9, "centre_eV": -4.99, "lower_mark_eV": -5.4, "upper_mark_eV": -4.6}, "In 5s": {"electrons_per_atom": 1.7, "centre_eV": -4.83, "lower_mark_eV": -5.2, "upper_mark_eV": -2.5}, "In 5p": {"electrons_per_atom": 3.8, "centre_eV": -0.81, "lower_mark_eV": -1.8, "upper_mark_eV": -0.2}}, "states_at_the_fermi_level_per_eV_per_atom": 0.64, "mean_states_per_eV_per_atom_in_ranges_from_the_fermi_level": {"−1.5 to 0 eV": 0.56, "−0.3 to 0 eV": 0.81, "0 to 0.3 eV": 0.89, "0 to 1.5 eV": 0.93}, "shares_at_the_fermi_level_percent": {"Sr 4d": 67, "In 5p": 8, "Ag 4d": 1, "the rest": 24}, "states_at_the_fermi_level_per_eV_per_atom_of_its_element": {"Sr 4d": 0.64, "Ag 4d": 0.018, "In 5s": 0.004, "In 5p": 0.92}}, "structure": {"cell": {"a": 10.535, "b": 11.034, "c": 11.807}, "sites": [["Sr", "8l", 0, 0.1865, 0.2446], ["Sr", "8m", 0.3066, 0, 0.336], ["Sr", "8n", 0.2807, 0.1782, 0], ["Ag", "2a", 0, 0, 0], ["Ag", "4g", 0, 0.3298, 0], ["Ag", "4j", 0.5, 0, 0.1212], ["In", "2c", 0.5, 0.5, 0]], "relaxed_in": "r²SCAN", "starting_structure": "a calculated one from the Alexandria database"}, "ground_state": {"method": "r²SCAN", "program": "our DFT code", "energy_above_hull_meV_per_atom": 27, "magnetic_order": "none"}, "notes_on_the_results": {"notes": ["Within 1.5 eV of the Fermi level the density of states, per eV and atom and averaged over about 0.1 eV, is highest (1.12) at +0.30 eV. Within 1.5 eV of the Fermi level it is lowest (0.31) at −1.30 eV."]}, "run_times": {"this_property": ["Our DFT code, r²SCAN single point with density of states, 2 runs (18 atoms, 5×5×5 k-mesh, 9×9×9 k-mesh for the density of states): 94 s to 2.3 min each on 16 vCPUs.", "Of these, the runs added for the analysis of the shells (methods run: r²SCAN) used 25 vCPU-minutes.", "Of these, the runs added for the analysis of the Fermi level (methods run: r²SCAN) used 37 vCPU-minutes.", "A calculation may also rest on runs that weren't added for it."]}}